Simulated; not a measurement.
{"formula": "NaBaP3O9", "space_group": "P2_12_12_1", "property": "the band gap in LAK, TASK, mTASK or HLE17, semilocal stand-ins for a hybrid", "method": {"name": "a meta-GGA made for gaps, starting from the crystal as relaxed in r²SCAN", "program": "VASP 6.6.1", "settings": {"functional": "TASK"}, "run_in": "TASK", "in_general": "Each meta-GGA is self-consistent on the ground state's structure and magnetic order, without spin–orbit coupling. Against measured gaps, our mean signed errors for s–p semiconductors and for insulators over 4.5 eV were: TASK +0.1 and −0.5 eV, mTASK +0.4 and +0.5, LAK −0.2 and −2.4, HLE17 −0.3 and −1.7, and r²SCAN −0.6 and −2.5. All were low for oxides with empty d shells, and TASK averaged −0.7 in oxides and fluorides. VASP gives the levels, and our own scripts find the band edges. Any check in GPAW calls Libxc through a wrapper of our own for LAK and HLE17, and makes some of its PAW files afresh."}, "structure": {"cell": {"a": 5.773, "b": 11.09, "c": 12.32}, "sites": [["Na", "4a", 0.102, 0.0245, 0.3647], ["Ba", "4a", 0.0965, 0.3925, 0.4176], ["P", "4a", 0.09, 0.2996, 0.6854], ["P", "4a", 0.1022, 0.6512, 0.6438], ["P", "4a", 0.115, 0.9121, 0.6292], ["O", "4a", 0.0106, 0.0611, 0.9275], ["O", "4a", 0.0218, 0.999, 0.5481], ["O", "4a", 0.0846, 0.1805, 0.7593], ["O", "4a", 0.0816, 0.4028, 0.7766], ["O", "4a", 0.1062, 0.7785, 0.58], ["O", "4a", 0.1224, 0.8038, 0.8846], ["O", "4a", 0.1576, 0.062, 0.1807], ["O", "4a", 0.169, 0.3741, 0.1943], ["O", "4a", 0.1845, 0.6931, 0.1271]], "relaxed_in": "r²SCAN", "starting_structure": "a measured one from the Crystallography Open Database"}, "values": {"band_gap_in_TASK_in_eV": 8.26, "excess_of_the_least_direct_gap_over_the_band_gap_in_TASK_in_eV": 0}, "notes_on_the_results": {"notes": ["Band gap in TASK, by VASP, on the structure that r²SCAN gave: 8.26 eV, direct, at Γ.", "Band gap in r²SCAN itself, by our DFT code in the ground state: 6.32 eV, direct, at Γ."]}, "run_times": {"this_calculation": ["VASP, TASK ground state and band-edge search (56 atoms, 12 k-points): 67 min on 16 vCPUs (AMD EPYC)."]}}